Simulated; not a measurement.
{"property": "migration barrier of a dopant or an impurity", "host": "Cu", "host_structure": "fcc", "guest": "B", "defect": "interstitial B", "definition": "The highest point of the lowest path that was found on which the guest can travel without end in at least one direction, counted from the defect's lowest form (a form is a relaxed local minimum). As for diffusion in equilibrium, the path needn't pass through that form, though a guest that starts there has to get out of it first. The guest may take a host atom's site while that atom stays beside it (within 3.3 Å for the lowest form, unless the path has a lower one, and about 4.7 Å on the way). It leaves out the energy to form the defect, and any trapping at others.", "method": "Plane-wave PAW DFT in our DFT code, on the host's r²SCAN lattice, with the supercell fixed and all atoms free. Forms were relaxed from many starts and joined by climbing-image elastic bands, in r²SCAN at 420 eV, in 108 sites with 2×2×2 k-points. In all it took 7 relaxations and 5 bands in r²SCAN. r²SCAN's barrier is from single points on the deciding structures, at 520 eV with 4×4×4 k-points. It has no spin polarisation. There is no zero-point, thermal, spin–orbit or added dispersion term.", "known_errors": "r²SCAN missed 13 measured barriers of H, C, N and O in elemental metals by 0.18 eV on average (at worst 0.60 too high). No compound was checked. The search can miss a lower form or path. A second one, with other random starts and twice the effort, moved 3 of 97 barriers by over 0.1 eV. VASP, on the same structures, came within 0.02 eV of 18 r²SCAN barriers of closed-shell defects in hosts with a gap, on average, and 0.11 at worst.", "migration_barrier_eV": {"r2SCAN": 0.93}, "r2SCAN_barrier_is_for_travel": "in all three dimensions", "directions": {"about": "These are r²SCAN's as relaxed, and those by extent count from form A. Directions and planes are in the conventional cell, and stand for their equivalents, which together may span more dimensions than one path does. All but the lowest had a lighter search, and so are upper bounds.", "r2SCAN_barriers_by_extent_of_travel_eV": {"in all three dimensions": 0.84}}, "path": {"about": "Structures and energies here are r²SCAN's as relaxed, before the final single points, and energies count from form A. A letter stands for all of a form's copies by symmetry, and a hop may be taken either way. Up to five of the lowest forms are listed, with those on the path. Other atoms than those named may lie well off their sites.", "forms": {"A": {"r2SCAN_energy_eV": 0.0, "is": "B between the sites. Nearest to the guest are 6 Cu at 1.94 Å."}}, "hops": [{"hop": 1, "between": ["A", "A"], "largest_moves": "B by 2.5 Å", "r2SCAN_energies_along_it_eV": [0.0, 0.14, 0.56, 0.84, 0.67, 0.33, 0.09, 0.0], "is_the_highest": true}], "a_sequence_of_hops_that_repeats": [1], "at_the_highest_saddle": "Nearest to the guest are 2 Cu at 1.82 Å and 4 Cu at 2.11 Å."}, "r2SCAN_as_relaxed_by_sites_in_the_supercell_eV": {"108": 0.84}, "structures": {"about": "The cells are the host's r²SCAN ones. The atoms are those within 4.5 Å of the guest, in Å from it, as r²SCAN relaxed them. The saddle needn't lie beside the lowest form.", "space_group": "Fm-3m (225)", "conventional_cell_ang": [[3.577, 0.0, 0.0], [0.0, 3.577, 0.0], [0.0, 0.0, 3.577]], "supercell_ang": [[0.0, 0.0, 10.73], [10.73, 0.0, 0.0], [0.0, 10.73, 0.0]], "lowest_form": ["B 0.00 0.00 0.00", "Cu 0.00 0.00 -1.94", "Cu 0.00 1.94 0.00", "Cu 1.94 0.00 0.00", "Cu -1.94 0.00 0.00", "Cu 0.00 -1.94 0.00", "Cu 0.00 0.00 1.94", "Cu 1.80 1.80 -1.80", "Cu -1.80 1.80 -1.80", "Cu 1.80 -1.80 -1.80", "Cu -1.80 -1.80 -1.80", "Cu 1.80 1.80 1.80", "Cu -1.80 1.80 1.80", "Cu 1.80 -1.80 1.80", "Cu -1.80 -1.80 1.80", "Cu 0.00 1.81 -3.61", "Cu 0.00 3.61 -1.81", "Cu 3.61 0.00 -1.81", "Cu 1.82 0.00 -3.61", "Cu -1.82 0.00 -3.61", "Cu -3.61 0.00 -1.81", "Cu 3.61 1.81 0.00", "Cu 1.82 3.61 0.00", "Cu 0.00 -1.82 -3.61", "Cu -1.82 3.61 0.00", "Cu 0.00 -3.61 -1.81", "Cu -3.61 1.81 0.00", "Cu 0.00 3.61 1.82", "Cu 3.61 -1.82 0.00", "Cu 1.82 -3.61 0.00", "Cu 3.61 0.00 1.82", "Cu 0.00 1.81 3.61", "Cu -1.82 -3.61 0.00", "Cu -3.61 -1.82 0.00", "Cu 1.82 0.00 3.61", "Cu -3.61 0.00 1.82", "Cu -1.82 0.00 3.61", "Cu 0.00 -1.82 3.61", "Cu 0.00 -3.61 1.82"], "highest_saddle": ["B 0.00 0.00 0.00", "Cu 0.00 1.29 1.29", "Cu 0.00 -1.29 -1.29", "Cu -1.72 0.87 -0.87", "Cu -1.72 -0.87 0.87", "Cu 1.72 0.87 -0.87", "Cu 1.72 -0.87 0.87", "Cu 0.00 2.70 -0.87", "Cu 0.00 0.87 -2.70", "Cu 0.00 -0.87 2.70", "Cu 0.00 -2.70 0.87", "Cu -1.85 2.75 0.93", "Cu -1.85 0.93 2.75", "Cu -1.85 -0.93 -2.75", "Cu -1.85 -2.75 -0.93", "Cu 1.85 2.75 0.93", "Cu 1.85 0.93 2.75", "Cu 1.85 -0.93 -2.75", "Cu 1.85 -2.75 -0.93", "Cu -3.57 0.90 0.90", "Cu -3.57 -0.90 -0.90", "Cu 3.57 0.90 0.90", "Cu 3.57 -0.90 -0.90", "Cu 0.00 2.87 2.88", "Cu 0.00 -2.88 -2.87", "Cu -1.78 2.67 -2.67", "Cu 1.78 2.67 -2.67", "Cu -1.78 -2.67 2.67", "Cu 1.78 -2.67 2.67"]}, "warnings_in_any_run_including_those_set_aside": {"cutoff_below_recommended": "The cutoff of 420 eV is below the recommended 500 eV."}, "run_times": ["a stretch of the search, which is many r²SCAN relaxations and elastic bands, in our DFT code (109 atoms): 6,031 s on 16 vCPUs (Intel Xeon).", "r²SCAN single point, at the higher cutoff and on the finer mesh, in our DFT code, 2 runs (109 atoms): 363 to 440 s each on 16 vCPUs (AMD EPYC)."]}